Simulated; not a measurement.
{"material": "monolayer ZrNCl on Nb(100)", "family": "contacts to monolayer semiconductors", "design": {"channel": "ZrNCl", "contact": "Nb", "face": "(100)"}, "system": "monolayer ZrNCl on Nb(100)", "channel": "ZrNCl", "contact": "Nb", "contact_structure": "bcc", "contact_face": "(100)", "method": "One unstrained sheet on a slab of the contact, relaxed in r²SCAN+rVV10 by our DFT code, with 0.1 eV of Gaussian smearing, from a structure that the learned potential PET-MAD had chosen and relaxed. The free sheet's HSE06 band edges, with spin–orbit shifts from r²SCAN in VASP, are placed by the electrostatic potential at the sheet's innermost atoms. The values are the cells' weighted mean.", "check_against_measurements": {"summary": "Against published spectra of 18 monolayers on clean conductors (such as those of Bruix et al.), hole barriers were 0.20 eV off (root mean square, and 0.64 at worst), and the change from one channel to another 0.13 eV off, while three monolayer transistors' electron barriers (Xing et al. and Liu et al.) were 0.16 to 0.63 eV under the calculated ones. The change from one contact to another is much less sure: in those spectra it was 0.23 eV off, no better than predicting no change (0.20), and in devices, mostly of thicker flakes that were calculated as one sheet, it was 0.34 eV off against 0.42, a gain that rests on one laboratory's series, with only 5 of 14 large calculated changes measured at half their size or more. One more measured contact gave no result, as its relaxation didn't settle. A later comparison, with one spectrum each of MoSSe, WSSe, PtTe₂, phosphorene, arsenene and PbI₂ (such as that of Sakano et al.), was worse: their hole barriers were 0.38 eV off (0.73 for phosphorene), and a change of channel 0.41 eV, against 0.73 for predicting none. Beyond those, only the dichalcogenides of Mo and W, PtSe₂, InSe and GaSe were compared. The other properties, the metallic compounds and most of the other contacts weren't.", "properties": {"electron barrier": {"bar": "missed, with an error of 0.23 eV in a change of contact in spectra, against 0.20 for predicting no change, though it met the bar in devices and, over all the spectra, for a change of channel", "least_change_taken_as_resolved": "0.45 eV"}, "hole barrier": {"bar": "missed, with an error of 0.23 eV in a change of contact in spectra, against 0.20 for predicting no change, though it met the bar in devices and, over all the spectra, for a change of channel", "least_change_taken_as_resolved": "0.45 eV"}}, "failed": {"a barrier's change between two contacts, against spectra": "an error in a change of 0.23 eV, against a bar of 0.40 and 0.20 for predicting no change, though it beat that against devices"}}, "limits": "This is an ideal, clean and static contact to an undoped sheet, unlike a metal that is evaporated straight onto one. The free sheet's edges are moved rigidly, which leaves out the contact's screening of the gap and the mixing of their states. Barriers read from transistors can be far lower. Only pure Fe, Co and Ni have spin, and no charge density wave is looked for, though a contact's free top layer can relax into one. The sheet can shift one thin slab's work function by up to about 0.3 eV.", "caution": "Some of these results are doubtful; see the notes after them.", "definitions": "The electron barrier is the sheet's conduction edge less the Fermi level, and the hole barrier the Fermi level less its valence edge. The spacing is between the two facing planes of atoms. The work of separation parts the two without letting either relax.", "free_sheet": {"structure": "β", "lattice_A": [3.604, 3.604], "ionisation_energy_eV": 7.379, "electron_affinity_eV": 4.498}, "values": {"electron_barrier_eV": -0.185, "hole_barrier_eV": 3.066, "work_function_of_slab_underside_eV": 3.752, "vacuum_level_change_on_adding_sheet_eV": 0.74, "rigid_work_of_separation_J_per_m2": 1.166, "spacing_between_outer_planes_A": 2.487}, "cells": [{"contact_thickness": "5 planes", "contact_strains": [0.0024, -0.0354], "area_A2": 157.45, "weight": 0.5, "values": {"electron_barrier_eV": -0.173, "hole_barrier_eV": 3.055, "work_function_of_slab_underside_eV": 3.734, "vacuum_level_change_on_adding_sheet_eV": 0.766, "rigid_work_of_separation_J_per_m2": 1.143, "spacing_between_outer_planes_A": 2.497}, "largest_force_eV_per_A": 0.017, "structure_from_learned_potential": {"cell_A": [[-1.802, 9.363, 0.0], [-16.216, -3.121, 0.0], [0.0, 0.0, 29.287]], "symbols": ["Zr", "Zr", "N", "N", "Cl", "Cl", "Zr", "Zr", "N", "N", "Cl", "Cl", "Zr", "Zr", "N", "N", "Cl", "Cl", "Zr", "Zr", "N", "N", "Cl", "Cl", "Zr", "Zr", "N", "N", "Cl", "Cl", "Zr", "Zr", "N", "N", "Cl", "Cl", "Zr", "Zr", "N", "N", "Cl", "Cl", "Zr", "Zr", "N", "N", "Cl", "Cl", "Zr", "Zr", "N", "N", "Cl", "Cl", "Zr", "Zr", "N", "N", "Cl", "Cl", "Zr", "Zr", "N", "N", "Cl", "Cl", "Zr", "Zr", "N", "N", "Cl", "Cl", "Zr", "Zr", "N", "N", "Cl", "Cl", "Zr", "Zr", "N", "N", "Cl", "Cl", "Nb", "Nb", "Nb", "Nb", "Nb", "Nb", "Nb", "Nb", "Nb", "Nb", "Nb", "Nb", "Nb", "Nb", "Nb", "Nb", "Nb", "Nb", "Nb", "Nb", "Nb", "Nb", "Nb", "Nb", "Nb", "Nb", "Nb", "Nb", "Nb", "Nb", "Nb", "Nb", "Nb", "Nb", "Nb", "Nb", "Nb", "Nb", "Nb", "Nb", "Nb", "Nb", "Nb", "Nb", "Nb", "Nb", "Nb", "Nb", "Nb", "Nb", "Nb", "Nb", "Nb", "Nb", "Nb", "Nb", "Nb", "Nb", "Nb", "Nb", "Nb", "Nb", "Nb", "Nb", "Nb", "Nb", "Nb", "Nb", "Nb", "Nb", "Nb", "Nb", "Nb", "Nb", "Nb"], "positions_A": [[-26.028, 4.517, 20.446], [-24.213, 5.544, 17.872], [-26.022, 4.528, 18.213], [-24.221, 5.541, 19.995], [-26.038, 6.591, 22.249], [-25.954, 6.647, 15.834], [-27.835, 7.645, 20.44], [-26.023, 8.668, 17.857], [-27.841, 7.641, 18.201], [-26.028, 8.668, 19.979], [-27.835, 9.716, 22.244], [-27.936, 9.769, 15.925], [-22.43, 4.484, 20.465], [-20.627, 5.525, 17.892], [-22.429, 4.476, 18.241], [-20.635, 5.523, 20.019], [-22.444, 6.567, 22.273], [-22.343, 6.546, 15.939], [-24.229, 7.62, 20.458], [-22.407, 8.632, 17.891], [-24.216, 7.62, 18.232], [-22.42, 8.641, 20.011], [-24.243, 9.693, 22.256], [-24.332, 9.635, 15.827], [-26.039, 10.748, 20.443], [-24.227, 11.768, 17.868], [-26.043, 10.754, 18.208], [-24.226, 11.762, 19.991], [-26.039, 12.817, 22.252], [-26.042, 12.805, 15.819], [-18.831, 4.487, 20.48], [-17.043, 5.548, 17.895], [-18.833, 4.479, 18.265], [-17.043, 5.55, 20.021], [-18.839, 6.573, 22.287], [-18.804, 6.554, 15.969], [-20.62, 7.605, 20.487], [-18.825, 8.647, 17.901], [-20.609, 7.599, 18.272], [-18.826, 8.658, 20.026], [-20.638, 9.694, 22.278], [-20.567, 9.63, 15.867], [-22.429, 10.722, 20.465], [-20.627, 11.767, 17.884], [-22.429, 10.703, 18.221], [-20.633, 11.762, 20.007], [-22.443, 12.798, 22.27], [-22.444, 12.761, 15.935], [-15.231, 4.518, 20.475], [-13.447, 5.573, 17.883], [-15.241, 4.519, 18.266], [-13.437, 5.574, 20.007], [-15.228, 6.6, 22.277], [-15.228, 6.607, 15.98], [-17.021, 7.631, 20.484], [-15.233, 8.679, 17.89], [-17.02, 7.633, 18.262], [-15.225, 8.683, 20.011], [-17.024, 9.715, 22.277], [-17.009, 9.743, 15.821], [-18.823, 10.739, 20.474], [-17.036, 11.802, 17.883], [-18.822, 10.724, 18.24], [-17.032, 11.794, 20.008], [-18.836, 12.818, 22.276], [-18.844, 12.824, 15.982], [-11.626, 4.531, 20.452], [-9.83, 5.56, 17.855], [-11.644, 4.542, 18.242], [-9.819, 5.56, 19.981], [-11.615, 6.604, 22.254], [-11.623, 6.648, 15.934], [-13.417, 7.653, 20.463], [-11.618, 8.683, 17.865], [-13.422, 7.664, 18.239], [-11.61, 8.684, 19.984], [-13.412, 9.726, 22.256], [-13.469, 9.834, 15.835], [-15.223, 10.766, 20.461], [-13.435, 11.818, 17.862], [-15.235, 10.758, 18.23], [-13.423, 11.808, 19.986], [-15.221, 12.841, 22.262], [-15.262, 12.882, 15.963], [-14.064, 3.696, 13.4], [-10.814, 4.227, 13.459], [-7.543, 4.973, 13.514], [-4.418, 5.677, 13.44], [-1.114, 6.244, 13.414], [-13.544, 0.507, 13.591], [-10.276, 0.966, 13.536], [-7.102, 1.872, 13.522], [-3.883, 2.76, 13.534], [-0.623, 3.294, 13.588], [-13.068, -2.482, 13.412], [-9.757, -1.922, 13.451], [-6.63, -1.233, 13.511], [-3.366, -0.462, 13.468], [-0.109, 0.069, 13.414], [-12.831, 5.6, 11.94], [-9.588, 6.216, 11.972], [-6.384, 6.893, 11.978], [-3.145, 7.516, 11.945], [-16.098, 4.996, 11.922], [-12.206, 2.441, 11.974], [-8.977, 3.085, 11.954], [-5.766, 3.758, 11.872], [-2.513, 4.394, 11.886], [-15.456, 1.857, 11.928], [-11.662, -0.648, 11.89], [-8.404, -0.018, 11.864], [-5.196, 0.66, 11.954], [-1.962, 1.306, 11.978], [-14.933, -1.225, 11.94], [-9.73, -1.872, 10.218], [-6.487, -1.248, 10.218], [-3.243, -0.624, 10.218], [0.0, 0.0, 10.218], [-12.973, -2.497, 10.218], [-10.931, 4.369, 10.218], [-7.688, 4.993, 10.218], [-4.444, 5.618, 10.218], [-1.201, 6.242, 10.218], [-14.174, 3.745, 10.218], [-10.33, 1.248, 10.218], [-7.087, 1.872, 10.218], [-3.844, 2.497, 10.218], [-0.601, 3.121, 10.218], [-13.574, 0.624, 10.218], [-8.408, 0.0, 8.515], [-5.165, 0.624, 8.515], [-1.922, 1.248, 8.515], [-14.895, -1.248, 8.515], [-11.652, -0.624, 8.515], [-9.61, 6.242, 8.515], [-6.366, 6.866, 8.515], [-3.123, 7.49, 8.515], [-16.096, 4.993, 8.515], [-12.853, 5.618, 8.515], [-9.009, 3.121, 8.515], [-5.766, 3.745, 8.515], [-2.523, 4.369, 8.515], [-15.496, 1.872, 8.515], [-12.252, 2.497, 8.515], [-7.087, 1.872, 7.0], [-3.844, 2.497, 7.0], [-0.601, 3.121, 7.0], [-13.574, 0.624, 7.0], [-10.33, 1.248, 7.0], [-6.487, -1.248, 7.0], [-3.243, -0.624, 7.0], [0.0, 0.0, 7.0], [-12.973, -2.497, 7.0], [-9.73, -1.872, 7.0], [-7.688, 4.993, 7.0], [-4.444, 5.618, 7.0], [-1.201, 6.242, 7.0], [-14.174, 3.745, 7.0], [-10.931, 4.369, 7.0]]}, "structure_after_dft": {"cell_A": [[-1.802, 9.363, 0.0], [-16.216, -3.121, 0.0], [0.0, 0.0, 29.287]], "symbols": ["Zr", "Zr", "N", "N", "Cl", "Cl", "Zr", "Zr", "N", "N", "Cl", "Cl", "Zr", "Zr", "N", "N", "Cl", "Cl", "Zr", "Zr", "N", "N", "Cl", "Cl", "Zr", "Zr", "N", "N", "Cl", "Cl", "Zr", "Zr", "N", "N", "Cl", "Cl", "Zr", "Zr", "N", "N", "Cl", "Cl", "Zr", "Zr", "N", "N", "Cl", "Cl", "Zr", "Zr", "N", "N", "Cl", "Cl", "Zr", "Zr", "N", "N", "Cl", "Cl", "Zr", "Zr", "N", "N", "Cl", "Cl", "Zr", "Zr", "N", "N", "Cl", "Cl", "Zr", "Zr", "N", "N", "Cl", "Cl", "Zr", "Zr", "N", "N", "Cl", "Cl", "Nb", "Nb", "Nb", "Nb", "Nb", "Nb", "Nb", "Nb", "Nb", "Nb", "Nb", "Nb", "Nb", "Nb", "Nb", "Nb", "Nb", "Nb", "Nb", "Nb", "Nb", "Nb", "Nb", "Nb", "Nb", "Nb", "Nb", "Nb", "Nb", "Nb", "Nb", "Nb", "Nb", "Nb", "Nb", "Nb", "Nb", "Nb", "Nb", "Nb", "Nb", "Nb", "Nb", "Nb", "Nb", "Nb", "Nb", "Nb", "Nb", "Nb", "Nb", "Nb", "Nb", "Nb", "Nb", "Nb", "Nb", "Nb", "Nb", "Nb", "Nb", "Nb", "Nb", "Nb", "Nb", "Nb", "Nb", "Nb", "Nb", "Nb", "Nb", "Nb", "Nb", "Nb", "Nb"], "positions_A": [[-26.048, 4.522, 20.468], [-24.238, 5.554, 17.908], [-26.044, 4.53, 18.256], [-24.244, 5.549, 20.031], [-26.052, 6.603, 22.275], [-25.961, 6.662, 15.894], [-27.855, 7.653, 20.461], [-26.045, 8.672, 17.896], [-27.868, 7.651, 18.234], [-26.049, 8.674, 20.017], [-27.85, 9.725, 22.272], [-27.98, 9.8, 15.924], [-22.457, 4.492, 20.478], [-20.648, 5.532, 17.936], [-22.451, 4.49, 18.268], [-20.657, 5.529, 20.06], [-22.464, 6.579, 22.293], [-22.33, 6.531, 15.929], [-24.254, 7.627, 20.472], [-22.432, 8.651, 17.931], [-24.234, 7.629, 18.267], [-22.445, 8.659, 20.049], [-24.264, 9.706, 22.277], [-24.368, 9.652, 15.873], [-26.064, 10.753, 20.456], [-24.256, 11.783, 17.9], [-26.071, 10.756, 18.244], [-24.258, 11.777, 20.025], [-26.058, 12.83, 22.277], [-26.059, 12.821, 15.852], [-18.857, 4.492, 20.498], [-17.063, 5.554, 17.953], [-18.854, 4.488, 18.296], [-17.065, 5.554, 20.074], [-18.862, 6.58, 22.313], [-18.787, 6.564, 15.982], [-20.654, 7.611, 20.507], [-18.856, 8.65, 17.964], [-20.639, 7.604, 18.308], [-18.853, 8.666, 20.075], [-20.662, 9.706, 22.302], [-20.664, 9.622, 15.914], [-22.461, 10.736, 20.478], [-20.655, 11.777, 17.924], [-22.462, 10.727, 18.258], [-20.66, 11.772, 20.046], [-22.467, 12.808, 22.292], [-22.452, 12.756, 15.92], [-15.252, 4.527, 20.501], [-13.461, 5.588, 17.941], [-15.259, 4.532, 18.307], [-13.453, 5.583, 20.06], [-15.245, 6.605, 22.31], [-15.245, 6.636, 16.008], [-17.049, 7.633, 20.515], [-15.254, 8.682, 17.967], [-17.047, 7.64, 18.311], [-15.247, 8.693, 20.072], [-17.049, 9.724, 22.308], [-17.013, 9.754, 15.875], [-18.857, 10.747, 20.496], [-17.062, 11.815, 17.95], [-18.849, 10.731, 18.273], [-17.059, 11.802, 20.062], [-18.861, 12.825, 22.305], [-18.867, 12.815, 15.981], [-11.644, 4.538, 20.475], [-9.848, 5.569, 17.898], [-11.663, 4.551, 18.28], [-9.837, 5.568, 20.026], [-11.629, 6.614, 22.286], [-11.66, 6.695, 15.934], [-13.435, 7.659, 20.493], [-11.628, 8.688, 17.922], [-13.44, 7.676, 18.285], [-11.629, 8.696, 20.034], [-13.427, 9.738, 22.289], [-13.509, 9.86, 15.846], [-15.246, 10.776, 20.489], [-13.456, 11.831, 17.921], [-15.257, 10.766, 18.273], [-13.443, 11.815, 20.037], [-15.239, 12.85, 22.294], [-15.301, 12.901, 16.003], [-14.069, 3.551, 13.442], [-10.85, 4.197, 13.36], [-7.592, 4.921, 13.365], [-4.343, 5.674, 13.331], [-1.069, 6.288, 13.338], [-13.544, 0.566, 13.73], [-10.609, 1.065, 13.467], [-7.032, 1.898, 13.498], [-3.688, 2.658, 13.49], [-0.266, 3.281, 13.544], [-13.071, -2.358, 13.437], [-9.806, -1.93, 13.304], [-6.539, -1.191, 13.329], [-3.297, -0.417, 13.384], [-0.055, 0.16, 13.383], [-12.864, 5.576, 11.919], [-9.604, 6.213, 11.88], [-6.36, 6.89, 11.894], [-3.113, 7.538, 11.888], [-16.066, 5.02, 11.915], [-12.238, 2.464, 11.864], [-8.976, 3.063, 11.885], [-5.716, 3.754, 11.856], [-2.466, 4.402, 11.872], [-15.452, 1.886, 11.854], [-11.678, -0.659, 11.824], [-8.445, 0.001, 11.872], [-5.18, 0.67, 11.874], [-1.925, 1.32, 11.888], [-14.898, -1.225, 11.862], [-9.73, -1.872, 10.169], [-6.487, -1.248, 10.169], [-3.243, -0.624, 10.169], [0.0, 0.0, 10.169], [-12.973, -2.497, 10.169], [-10.931, 4.369, 10.169], [-7.688, 4.993, 10.169], [-4.444, 5.618, 10.169], [-1.201, 6.242, 10.169], [-14.174, 3.745, 10.169], [-10.33, 1.248, 10.169], [-7.087, 1.872, 10.169], [-3.844, 2.497, 10.169], [-0.601, 3.121, 10.169], [-13.574, 0.624, 10.169], [-8.408, 0.0, 8.485], [-5.165, 0.624, 8.485], [-1.922, 1.248, 8.485], [-14.895, -1.248, 8.485], [-11.652, -0.624, 8.485], [-9.61, 6.242, 8.485], [-6.366, 6.866, 8.485], [-3.123, 7.49, 8.485], [-16.096, 4.993, 8.485], [-12.853, 5.618, 8.485], [-9.009, 3.121, 8.485], [-5.766, 3.745, 8.485], [-2.523, 4.369, 8.485], [-15.496, 1.872, 8.485], [-12.252, 2.497, 8.485], [-7.087, 1.872, 6.999], [-3.844, 2.497, 6.999], [-0.601, 3.121, 6.999], [-13.574, 0.624, 6.999], [-10.33, 1.248, 6.999], [-6.487, -1.248, 6.999], [-3.243, -0.624, 6.999], [0.0, 0.0, 6.999], [-12.973, -2.497, 6.999], [-9.73, -1.872, 6.999], [-7.688, 4.993, 6.999], [-4.444, 5.618, 6.999], [-1.201, 6.242, 6.999], [-14.174, 3.745, 6.999], [-10.931, 4.369, 6.999]]}}, {"contact_thickness": "6 planes", "contact_strains": [0.0024, -0.0354], "area_A2": 157.45, "weight": 0.5, "values": {"electron_barrier_eV": -0.196, "hole_barrier_eV": 3.077, "work_function_of_slab_underside_eV": 3.769, "vacuum_level_change_on_adding_sheet_eV": 0.714, "rigid_work_of_separation_J_per_m2": 1.189, "spacing_between_outer_planes_A": 2.477}, "largest_force_eV_per_A": 0.017, "structure_from_learned_potential": {"cell_A": [[-1.802, 9.363, 0.0], [-16.216, -3.121, 0.0], [0.0, 0.0, 30.988]], "symbols": ["Zr", "Zr", "N", "N", "Cl", "Cl", "Zr", "Zr", "N", "N", "Cl", "Cl", "Zr", "Zr", "N", "N", "Cl", "Cl", "Zr", "Zr", "N", "N", "Cl", "Cl", "Zr", "Zr", "N", "N", "Cl", "Cl", "Zr", "Zr", "N", "N", "Cl", "Cl", "Zr", "Zr", "N", "N", "Cl", "Cl", "Zr", "Zr", "N", "N", "Cl", "Cl", "Zr", "Zr", "N", "N", "Cl", "Cl", "Zr", "Zr", "N", "N", "Cl", "Cl", "Zr", "Zr", "N", "N", "Cl", "Cl", "Zr", "Zr", "N", "N", "Cl", "Cl", "Zr", "Zr", "N", "N", "Cl", "Cl", "Zr", "Zr", "N", "N", "Cl", "Cl", "Nb", "Nb", "Nb", "Nb", "Nb", "Nb", "Nb", "Nb", "Nb", "Nb", "Nb", "Nb", "Nb", "Nb", "Nb", "Nb", "Nb", "Nb", "Nb", "Nb", "Nb", "Nb", "Nb", "Nb", "Nb", "Nb", "Nb", "Nb", "Nb", "Nb", "Nb", "Nb", "Nb", "Nb", "Nb", "Nb", "Nb", "Nb", "Nb", "Nb", "Nb", "Nb", "Nb", "Nb", "Nb", "Nb", "Nb", "Nb", "Nb", "Nb", "Nb", "Nb", "Nb", "Nb", "Nb", "Nb", "Nb", "Nb", "Nb", "Nb", "Nb", "Nb", "Nb", "Nb", "Nb", "Nb", "Nb", "Nb", "Nb", "Nb", "Nb", "Nb", "Nb", "Nb", "Nb", "Nb", "Nb", "Nb", "Nb", "Nb", "Nb", "Nb", "Nb", "Nb", "Nb", "Nb", "Nb", "Nb", "Nb", "Nb"], "positions_A": [[-24.706, 6.383, 22.176], [-22.917, 7.444, 19.587], [-24.704, 6.368, 19.941], [-22.913, 7.436, 21.712], [-24.72, 8.461, 23.977], [-24.728, 8.47, 17.688], [-26.516, 9.495, 22.181], [-24.725, 10.553, 19.598], [-26.518, 9.488, 19.967], [-24.726, 10.555, 21.725], [-26.524, 11.58, 23.988], [-26.485, 11.562, 17.673], [-21.104, 6.406, 22.165], [-19.317, 7.457, 19.567], [-21.116, 6.397, 19.934], [-19.304, 7.446, 21.691], [-21.103, 8.48, 23.966], [-21.144, 8.522, 17.668], [-22.915, 9.522, 22.179], [-21.13, 10.575, 19.589], [-22.924, 9.523, 19.97], [-21.12, 10.576, 21.714], [-22.912, 11.602, 23.982], [-22.907, 11.608, 17.689], [-24.704, 12.637, 22.189], [-22.913, 13.681, 19.597], [-24.701, 12.639, 19.966], [-22.905, 13.685, 21.718], [-24.708, 14.72, 23.98], [-24.694, 14.745, 17.521], [-17.499, 6.406, 22.144], [-15.692, 7.432, 19.559], [-17.506, 6.4, 19.904], [-15.695, 7.432, 21.68], [-17.498, 8.478, 23.947], [-17.602, 8.53, 17.63], [-19.308, 9.532, 22.157], [-17.514, 10.562, 19.559], [-19.327, 9.543, 19.948], [-17.502, 10.563, 21.685], [-19.296, 11.607, 23.96], [-19.304, 11.65, 17.643], [-21.098, 12.655, 22.169], [-19.3, 13.684, 19.572], [-21.102, 12.665, 19.946], [-19.29, 13.685, 21.69], [-21.093, 14.73, 23.961], [-21.156, 14.832, 17.538], [-13.895, 6.387, 22.158], [-12.072, 7.398, 19.592], [-13.884, 6.387, 19.932], [-12.087, 7.409, 21.711], [-13.908, 8.46, 23.957], [-13.997, 8.396, 17.517], [-15.703, 9.513, 22.144], [-13.893, 10.537, 19.569], [-15.706, 9.518, 19.909], [-13.892, 10.53, 21.691], [-15.703, 11.582, 23.954], [-15.707, 11.565, 17.514], [-17.492, 12.642, 22.15], [-15.68, 13.672, 19.574], [-17.485, 12.651, 19.916], [-15.688, 13.671, 21.697], [-17.502, 14.719, 23.952], [-17.422, 14.769, 17.532], [-10.286, 6.374, 22.187], [-8.487, 7.413, 19.604], [-10.273, 6.368, 19.973], [-8.49, 7.424, 21.728], [-10.305, 8.46, 23.979], [-10.227, 8.397, 17.563], [-12.095, 9.49, 22.164], [-10.293, 10.534, 19.585], [-12.096, 9.47, 19.919], [-10.299, 10.528, 21.707], [-12.109, 11.566, 23.971], [-12.11, 11.528, 17.638], [-13.896, 12.615, 22.166], [-12.093, 13.656, 19.592], [-13.896, 12.608, 19.942], [-12.102, 13.654, 21.72], [-13.91, 14.697, 23.973], [-13.807, 14.677, 17.639], [-14.325, 3.759, 15.219], [-11.056, 4.546, 15.169], [-7.804, 5.072, 15.11], [-4.548, 5.662, 15.12], [-1.225, 6.204, 15.16], [-13.414, 0.6, 15.226], [-10.308, 1.297, 15.154], [-6.989, 1.85, 15.126], [-3.729, 2.436, 15.1], [-0.479, 2.97, 15.157], [-12.989, -2.5, 15.236], [-9.787, -1.58, 15.259], [-6.523, -1.054, 15.31], [-3.217, -0.754, 15.306], [0.058, -0.302, 15.251], [-12.886, 5.656, 13.646], [-9.656, 6.307, 13.674], [-6.41, 6.893, 13.628], [-3.133, 7.467, 13.577], [-16.092, 4.974, 13.548], [-12.271, 2.526, 13.673], [-9.031, 3.145, 13.64], [-5.768, 3.748, 13.62], [-2.501, 4.353, 13.636], [-15.471, 1.845, 13.666], [-11.654, -0.61, 13.553], [-8.402, 0.025, 13.573], [-5.122, 0.606, 13.615], [-1.872, 1.188, 13.666], [-14.86, -1.286, 13.646], [-9.73, -1.872, 11.946], [-6.487, -1.248, 11.946], [-3.243, -0.624, 11.946], [0.0, 0.0, 11.946], [-12.973, -2.497, 11.946], [-10.931, 4.369, 11.946], [-7.688, 4.993, 11.946], [-4.444, 5.618, 11.946], [-1.201, 6.242, 11.946], [-14.174, 3.745, 11.946], [-10.33, 1.248, 11.946], [-7.087, 1.872, 11.946], [-3.844, 2.497, 11.946], [-0.601, 3.121, 11.946], [-13.574, 0.624, 11.946], [-8.408, 0.0, 10.2], [-5.165, 0.624, 10.2], [-1.922, 1.248, 10.2], [-14.895, -1.248, 10.2], [-11.652, -0.624, 10.2], [-9.61, 6.242, 10.2], [-6.366, 6.866, 10.2], [-3.123, 7.49, 10.2], [-16.096, 4.993, 10.2], [-12.853, 5.618, 10.2], [-9.009, 3.121, 10.2], [-5.766, 3.745, 10.2], [-2.523, 4.369, 10.2], [-15.496, 1.872, 10.2], [-12.252, 2.497, 10.2], [-7.087, 1.872, 8.53], [-3.844, 2.497, 8.53], [-0.601, 3.121, 8.53], [-13.574, 0.624, 8.53], [-10.33, 1.248, 8.53], [-6.487, -1.248, 8.53], [-3.243, -0.624, 8.53], [0.0, 0.0, 8.53], [-12.973, -2.497, 8.53], [-9.73, -1.872, 8.53], [-7.688, 4.993, 8.53], [-4.444, 5.618, 8.53], [-1.201, 6.242, 8.53], [-14.174, 3.745, 8.53], [-10.931, 4.369, 8.53], [-5.766, 3.745, 7.0], [-2.523, 4.369, 7.0], [-15.496, 1.872, 7.0], [-12.252, 2.497, 7.0], [-9.009, 3.121, 7.0], [-5.165, 0.624, 7.0], [-1.922, 1.248, 7.0], [-14.895, -1.248, 7.0], [-11.652, -0.624, 7.0], [-8.408, 0.0, 7.0], [-6.366, 6.866, 7.0], [-3.123, 7.49, 7.0], [-16.096, 4.993, 7.0], [-12.853, 5.618, 7.0], [-9.61, 6.242, 7.0]]}, "structure_after_dft": {"cell_A": [[-1.802, 9.363, 0.0], [-16.216, -3.121, 0.0], [0.0, 0.0, 30.988]], "symbols": ["Zr", "Zr", "N", "N", "Cl", "Cl", "Zr", "Zr", "N", "N", "Cl", "Cl", "Zr", "Zr", "N", "N", "Cl", "Cl", "Zr", "Zr", "N", "N", "Cl", "Cl", "Zr", "Zr", "N", "N", "Cl", "Cl", "Zr", "Zr", "N", "N", "Cl", "Cl", "Zr", "Zr", "N", "N", "Cl", "Cl", "Zr", "Zr", "N", "N", "Cl", "Cl", "Zr", "Zr", "N", "N", "Cl", "Cl", "Zr", "Zr", "N", "N", "Cl", "Cl", "Zr", "Zr", "N", "N", "Cl", "Cl", "Zr", "Zr", "N", "N", "Cl", "Cl", "Zr", "Zr", "N", "N", "Cl", "Cl", "Zr", "Zr", "N", "N", "Cl", "Cl", "Nb", "Nb", "Nb", "Nb", "Nb", "Nb", "Nb", "Nb", "Nb", "Nb", "Nb", "Nb", "Nb", "Nb", "Nb", "Nb", "Nb", "Nb", "Nb", "Nb", "Nb", "Nb", "Nb", "Nb", "Nb", "Nb", "Nb", "Nb", "Nb", "Nb", "Nb", "Nb", "Nb", "Nb", "Nb", "Nb", "Nb", "Nb", "Nb", "Nb", "Nb", "Nb", "Nb", "Nb", "Nb", "Nb", "Nb", "Nb", "Nb", "Nb", "Nb", "Nb", "Nb", "Nb", "Nb", "Nb", "Nb", "Nb", "Nb", "Nb", "Nb", "Nb", "Nb", "Nb", "Nb", "Nb", "Nb", "Nb", "Nb", "Nb", "Nb", "Nb", "Nb", "Nb", "Nb", "Nb", "Nb", "Nb", "Nb", "Nb", "Nb", "Nb", "Nb", "Nb", "Nb", "Nb", "Nb", "Nb", "Nb", "Nb"], "positions_A": [[-24.749, 6.381, 22.196], [-22.954, 7.448, 19.651], [-24.741, 6.365, 19.971], [-22.951, 7.435, 21.762], [-24.755, 8.459, 24.004], [-24.76, 8.448, 17.684], [-26.553, 9.489, 22.197], [-24.758, 10.552, 19.657], [-26.549, 9.485, 19.994], [-24.76, 10.552, 21.776], [-26.559, 11.578, 24.012], [-26.472, 11.557, 17.674], [-21.138, 6.412, 22.188], [-19.35, 7.465, 19.62], [-21.149, 6.402, 19.968], [-19.335, 7.45, 21.736], [-21.131, 8.485, 23.993], [-21.2, 8.539, 17.696], [-22.948, 9.523, 22.202], [-21.16, 10.584, 19.646], [-22.956, 9.528, 20.007], [-21.15, 10.581, 21.762], [-22.94, 11.604, 24.01], [-22.937, 11.635, 17.705], [-24.742, 12.632, 22.214], [-22.949, 13.681, 19.666], [-24.74, 12.638, 20.009], [-22.942, 13.692, 21.771], [-24.743, 14.721, 24.008], [-24.715, 14.747, 17.555], [-17.53, 6.412, 22.156], [-15.72, 7.432, 19.592], [-17.542, 6.409, 19.927], [-15.724, 7.434, 21.712], [-17.524, 8.482, 23.969], [-17.672, 8.554, 17.614], [-19.341, 9.536, 22.174], [-17.549, 10.568, 19.603], [-19.363, 9.548, 19.979], [-17.534, 10.568, 21.725], [-19.323, 11.615, 23.983], [-19.359, 11.685, 17.635], [-21.13, 12.658, 22.191], [-19.326, 13.688, 19.623], [-21.136, 12.674, 19.983], [-19.325, 13.696, 21.731], [-21.12, 14.737, 23.987], [-21.2, 14.864, 17.529], [-13.929, 6.387, 22.166], [-12.103, 7.407, 19.628], [-13.909, 6.391, 19.957], [-12.12, 7.416, 21.745], [-13.939, 8.463, 23.973], [-14.077, 8.418, 17.547], [-15.742, 9.511, 22.152], [-13.932, 10.537, 19.603], [-15.752, 9.519, 19.936], [-13.935, 10.533, 21.722], [-15.734, 11.589, 23.972], [-15.746, 11.575, 17.516], [-17.527, 12.644, 22.163], [-15.716, 13.678, 19.609], [-17.521, 12.651, 19.947], [-15.723, 13.67, 21.726], [-17.529, 14.724, 23.97], [-17.434, 14.778, 17.573], [-10.329, 6.367, 22.204], [-8.53, 7.407, 19.662], [-10.311, 6.36, 20.005], [-8.528, 7.422, 21.774], [-10.34, 8.461, 24.0], [-10.343, 8.372, 17.599], [-12.138, 9.492, 22.175], [-10.33, 10.531, 19.627], [-12.138, 9.482, 19.952], [-10.336, 10.527, 21.746], [-12.145, 11.563, 23.99], [-12.132, 11.517, 17.617], [-13.936, 12.612, 22.173], [-12.126, 13.651, 19.637], [-13.932, 12.608, 19.959], [-12.136, 13.647, 21.758], [-13.944, 14.699, 23.988], [-13.796, 14.648, 17.616], [-14.264, 3.726, 15.086], [-10.988, 4.481, 15.099], [-7.714, 5.104, 15.093], [-4.55, 5.729, 15.133], [-1.314, 6.184, 15.045], [-13.493, 0.604, 15.115], [-10.224, 1.31, 15.052], [-6.95, 1.899, 15.064], [-3.75, 2.336, 15.136], [-0.553, 2.988, 15.09], [-12.96, -2.499, 15.16], [-9.61, -1.753, 15.15], [-6.232, -1.104, 15.232], [-3.224, -0.688, 15.396], [-0.201, -0.169, 15.169], [-12.877, 5.642, 13.582], [-9.619, 6.285, 13.594], [-6.378, 6.885, 13.561], [-3.159, 7.465, 13.526], [-16.137, 4.982, 13.556], [-12.251, 2.514, 13.581], [-8.996, 3.161, 13.572], [-5.743, 3.762, 13.586], [-2.539, 4.33, 13.589], [-15.503, 1.841, 13.574], [-11.606, -0.616, 13.559], [-8.351, 0.024, 13.557], [-5.118, 0.629, 13.549], [-1.903, 1.216, 13.571], [-14.863, -1.284, 13.59], [-9.73, -1.872, 11.928], [-6.487, -1.248, 11.928], [-3.243, -0.624, 11.928], [0.0, 0.0, 11.928], [-12.973, -2.497, 11.928], [-10.931, 4.369, 11.928], [-7.688, 4.993, 11.928], [-4.444, 5.618, 11.928], [-1.201, 6.242, 11.928], [-14.174, 3.745, 11.928], [-10.33, 1.248, 11.928], [-7.087, 1.872, 11.928], [-3.844, 2.497, 11.928], [-0.601, 3.121, 11.928], [-13.574, 0.624, 11.928], [-8.408, 0.0, 10.168], [-5.165, 0.624, 10.168], [-1.922, 1.248, 10.168], [-14.895, -1.248, 10.168], [-11.652, -0.624, 10.168], [-9.61, 6.242, 10.168], [-6.366, 6.866, 10.168], [-3.123, 7.49, 10.168], [-16.096, 4.993, 10.168], [-12.853, 5.618, 10.168], [-9.009, 3.121, 10.168], [-5.766, 3.745, 10.168], [-2.523, 4.369, 10.168], [-15.496, 1.872, 10.168], [-12.252, 2.497, 10.168], [-7.087, 1.872, 8.521], [-3.844, 2.497, 8.521], [-0.601, 3.121, 8.521], [-13.574, 0.624, 8.521], [-10.33, 1.248, 8.521], [-6.487, -1.248, 8.521], [-3.243, -0.624, 8.521], [0.0, 0.0, 8.521], [-12.973, -2.497, 8.521], [-9.73, -1.872, 8.521], [-7.688, 4.993, 8.521], [-4.444, 5.618, 8.521], [-1.201, 6.242, 8.521], [-14.174, 3.745, 8.521], [-10.931, 4.369, 8.521], [-5.766, 3.745, 7.01], [-2.523, 4.369, 7.01], [-15.496, 1.872, 7.01], [-12.252, 2.497, 7.01], [-9.009, 3.121, 7.01], [-5.165, 0.624, 7.01], [-1.922, 1.248, 7.01], [-14.895, -1.248, 7.01], [-11.652, -0.624, 7.01], [-8.408, 0.0, 7.01], [-6.366, 6.866, 7.01], [-3.123, 7.49, 7.01], [-16.096, 4.993, 7.01], [-12.853, 5.618, 7.01], [-9.61, 6.242, 7.01]]}}], "notes_on_the_results": {"notes": ["in the slab's own method the sheet's conduction edge lies at −0.44 eV from the Fermi level, so with 0.1 eV of smearing electrons enter that band and hold the Fermi level there; the electron barrier uses HSE06's edge with its spin–orbit shift, which lies at +0.26 eV from that one", "a bond in the sheet has changed by over 10%, so the barriers only say where the free sheet's edges would lie"]}, "run_times": ["starting structure from the learned potential PET-MAD, 2 runs (159 to 174 atoms): 111 to 142 s each on 16 vCPUs (AMD EPYC).", "r²SCAN+rVV10 relaxation in our DFT code, 2 runs (159 to 174 atoms): 2,474 to 4,393 s each on 60 vCPUs (AMD EPYC, Intel Xeon).", "r²SCAN+rVV10 single point in our DFT code, 2 runs (159 to 174 atoms): 184 to 220 s each on 60 vCPUs (AMD EPYC, Intel Xeon).", "r²SCAN+rVV10 single points on the whole and its two parts in our DFT code, 2 runs (159 to 174 atoms): 252 to 319 s each on 60 vCPUs (AMD EPYC)."]}